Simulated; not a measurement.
{"material": "amorphous Si₈₅B₁₅ oxynitride with 77% N", "family": "silicate glasses and oxynitrides", "design": {"base": "Si", "second": "B", "second_percent": 15, "third": null, "third_percent": 0, "fourth": null, "fourth_percent": 0, "nitrogen": 77}, "nominal_atomic_percent": {"B": 6.28, "N": 44.78, "O": 13.38, "Si": 35.57}, "method": "One cell of this glass, which learned potentials quenched from the melt and DFT then relaxed. One cell's values scatter about the glass's. Springs kept the hot anions from pairing. So fast a quench leaves more disorder than a real glass has, and the composition may really crystallise or unmix. VASP then calculated the cells in r²SCAN+rVV10 at one k-point, without spin. A cell counts as relaxed if no force is over 0.15 eV/Å. A learned potential proposes how the ions follow a strain or a field, and directions in which it slides are pinned. That can leave one cell's modulus a fifth too high. The moduli are Voigt's averages, an upper bound. Neighbours are counted within 1.32 times the cation's usual distance to its three nearest anions, and their means are over the cations. The mean bond length averages each kind of bond's median. The formation energy is from the elements' crystals and molecules, whose runs had their own cutoff and k-meshes, with no correction. The electrons' responses are plain r²SCAN's. The spectrum is of independent electrons on a finer mesh, with the empty bands raised by HSE06's shift. Tauc's line is fitted where α is 30,000 to 200,000 per cm, and no gap is given where it ends well below the cells' lowest transitions. The index is at 633 nm, from ε∞ in a finite field, with that spectrum's dispersion.", "check_against_measurements": {"summary": "Against measurements on dense films and bulk glasses of oxides and oxynitrides, this method's mean error, and its root-mean-square error in a change, were: density 1% low and 5% (45 cases); Young's modulus 18% low and 21% (29 cases); index 1% high and 3% (34 cases); dielectric constant κ 3% low and 37% (76 cases); Tauc gap 13% low and 23% (31 cases, and 1 with no value). Over amorphous materials of all sorts, they were 1% high and 2% for 50 bond lengths, and 1% high and 13% for 53 coordination numbers. No formation energy or thermal conductivity was compared.", "properties": {"density": {"bar": "met", "least_change_taken_as_resolved": "12%"}, "Young's modulus": {"bar": "missed, with an error in a change of 21% (23% among films), against a bar of 11% and 64% for predicting no change", "least_change_taken_as_resolved": "26%"}, "refractive index": {"bar": "missed, with an error in a change of 4.1% among films, against a bar of 3.5% and 19% for predicting no change", "least_change_taken_as_resolved": "7%"}, "dielectric constant κ": {"bar": "missed, with an error in a change of 37% (45% among films), against a bar of 15% and 90% for predicting no change", "least_change_taken_as_resolved": "45%"}, "Tauc gap": {"bar": "missed, with an error in a change of 23%, against a bar of 9% and 39% for predicting no change", "least_change_taken_as_resolved": "26%"}, "mean bond length": {"bar": "missed, with an error in a change of 2.7% among films, against a bar of 2% and 22% for predicting no change", "least_change_taken_as_resolved": "4%"}, "mean coordination number": {"bar": "missed, with an error in a change of 13% (15% among films), against a bar of 10% and 69% for predicting no change", "least_change_taken_as_resolved": "17%"}}}, "caution": "Some of these results are doubtful; see the notes after them.", "atoms_in_the_cell": {"B": 6, "N": 44, "O": 13, "Si": 35}, "density_g_per_cm3": 2.971, "youngs_modulus_gpa": 232.786, "mean_coordination": 3.878, "mean_bond_length_angstrom": 1.692, "formation_energy_ev_per_atom": -1.419, "static_dielectric_constant": 8.027, "refractive_index": 1.957, "tauc_gap_ev": 4.678, "bulk_modulus_gpa": 163.38, "shear_modulus_gpa": 92.19, "electronic_dielectric_constant": 3.729, "hse06_gap_between_levels_at_gamma_ev": 4.456, "failures": [], "structure_from_the_learned_potential": {"cubic_cell_side_angstrom": 10.153, "positions_angstrom": {"B": [[7.037, 3.217, 4.706], [1.599, 5.268, 0.582], [8.848, 4.862, 4.015], [2.72, 2.842, 7.894], [8.888, 0.418, 7.749], [2.257, 8.005, 6.259]], "N": [[3.511, 7.343, 6.622], [0.766, 5.501, 9.563], [4.664, 5.275, 2.523], [4.479, 7.492, 9.444], [8.715, 1.806, 7.306], [8.404, 4.474, 0.264], [3.27, 7.372, 3.834], [8.474, 3.421, 4.254], [6.078, 1.151, 6.948], [5.592, 8.245, 3.086], [3.864, 2.944, 2.44], [6.141, 8.364, 7.168], [4.164, 3.005, 7.681], [0.382, 9.804, 1.371], [5.841, 5.696, 4.576], [1.541, 3.968, 1.157], [5.289, 5.575, 7.511], [9.329, 7.231, 0.64], [1.971, 9.392, 5.951], [9.862, 0.813, 4.678], [3.308, 4.592, 5.005], [7.995, 9.688, 8.48], [0.629, 7.498, 2.982], [9.544, 8.552, 5.15], [6.694, 6.514, 1.482], [9.365, 7.213, 7.866], [7.935, 1.358, 0.371], [1.596, 2.978, 6.917], [1.458, 6.902, 5.711], [6.504, 9.091, 0.63], [0.056, 2.765, 9.277], [9.471, 5.709, 5.005], [5.729, 2.864, 4.069], [9.402, 4.425, 7.587], [3.461, 0.228, 3.084], [8.388, 9.456, 2.539], [2.801, 8.659, 1.373], [2.438, 6.312, 1.061], [6.867, 3.723, 6.084], [7.157, 9.973, 4.879], [1.251, 3.041, 3.912], [1.892, 1.598, 1.364], [4.567, 9.641, 5.306], [6.623, 3.244, 8.721]], "O": [[9.475, 2.025, 2.326], [2.556, 2.415, 9.169], [3.571, 0.454, 7.61], [5.978, 0.752, 2.497], [5.428, 0.882, 9.461], [1.605, 7.953, 9.175], [7.085, 7.055, 9.157], [6.237, 3.317, 1.272], [10.123, 10.091, 7.38], [3.184, 1.796, 5.294], [4.472, 4.474, 9.986], [7.585, 6.323, 6.601], [8.698, 5.425, 2.763]], "Si": [[6.09, 9.775, 6.088], [3.03, 6.312, 5.264], [8.619, 9.74, 4.323], [4.761, 1.603, 3.166], [2.136, 2.955, 2.395], [9.128, 0.704, 1.491], [0.186, 7.107, 9.291], [3.291, 0.314, 6.01], [7.703, 7.978, 7.948], [6.914, 0.189, 9.709], [0.345, 9.82, 5.823], [9.78, 2.338, 3.9], [5.126, 4.172, 8.498], [4.767, 4.356, 3.999], [0.18, 7.157, 4.614], [2.276, 7.34, 2.421], [2.901, 7.634, 0.007], [2.289, 3.181, 5.313], [4.171, 8.915, 3.817], [6.576, 9.408, 2.309], [9.668, 4.394, 9.301], [10.096, 2.846, 7.548], [9.769, 8.352, 1.849], [4.846, 7.273, 7.698], [7.364, 3.053, 0.144], [1.399, 2.595, 0.102], [6.058, 7.517, 0.167], [6.352, 5.344, 6.176], [8.273, 5.886, 1.248], [9.155, 5.857, 6.743], [7.13, 2.485, 7.22], [4.82, 1.413, 8.038], [5.756, 6.523, 2.983], [2.171, 0.017, 1.816], [4.793, 4.053, 1.376]]}}, "structure_relaxed_by_dft": {"cubic_cell_side_angstrom": 10.153, "positions_angstrom": {"B": [[7.025, 3.219, 4.699], [1.603, 5.271, 0.568], [8.85, 4.878, 4.014], [2.708, 2.819, 7.896], [8.886, 0.415, 7.761], [2.255, 8.011, 6.277]], "N": [[3.509, 7.344, 6.636], [0.772, 5.504, 9.549], [4.665, 5.266, 2.521], [4.484, 7.507, 9.444], [8.706, 1.796, 7.307], [8.409, 4.471, 0.272], [3.279, 7.362, 3.833], [8.461, 3.436, 4.232], [6.077, 1.152, 6.946], [5.598, 8.235, 3.086], [3.858, 2.941, 2.449], [6.147, 8.36, 7.156], [4.149, 3.001, 7.699], [0.4, 9.803, 1.378], [5.848, 5.69, 4.572], [1.555, 3.971, 1.142], [5.296, 5.576, 7.517], [9.336, 7.229, 0.64], [1.972, 9.394, 5.93], [9.856, 0.828, 4.683], [3.302, 4.596, 5.01], [7.993, 9.679, 8.481], [0.641, 7.504, 2.99], [9.542, 8.565, 5.154], [6.687, 6.509, 1.475], [9.369, 7.21, 7.872], [7.938, 1.358, 0.371], [1.591, 2.98, 6.918], [1.458, 6.909, 5.717], [6.516, 9.087, 0.64], [0.054, 2.768, 9.275], [9.471, 5.717, 5.008], [5.718, 2.854, 4.076], [9.398, 4.421, 7.583], [3.469, 0.226, 3.072], [8.398, 9.448, 2.538], [2.805, 8.663, 1.376], [2.432, 6.318, 1.051], [6.876, 3.727, 6.077], [7.145, 9.972, 4.854], [1.241, 3.062, 3.916], [1.883, 1.606, 1.376], [4.568, 9.645, 5.296], [6.616, 3.241, 8.725]], "O": [[9.477, 2.014, 2.331], [2.529, 2.323, 9.15], [3.578, 0.441, 7.602], [5.979, 0.747, 2.499], [5.42, 0.868, 9.463], [1.611, 7.963, 9.177], [7.083, 7.05, 9.154], [6.228, 3.31, 1.272], [10.135, 10.102, 7.391], [3.166, 1.793, 5.285], [4.46, 4.471, 9.984], [7.588, 6.336, 6.606], [8.696, 5.468, 2.771]], "Si": [[6.091, 9.773, 6.083], [3.029, 6.316, 5.274], [8.622, 9.752, 4.324], [4.761, 1.601, 3.166], [2.128, 2.967, 2.398], [9.137, 0.701, 1.486], [0.193, 7.111, 9.291], [3.291, 0.313, 6.002], [7.706, 7.964, 7.937], [6.915, 0.185, 9.713], [0.349, 9.833, 5.829], [9.774, 2.356, 3.901], [5.121, 4.168, 8.497], [4.758, 4.348, 3.999], [0.18, 7.167, 4.62], [2.286, 7.336, 2.421], [2.908, 7.643, 0.009], [2.283, 3.186, 5.319], [4.176, 8.908, 3.812], [6.585, 9.403, 2.32], [9.67, 4.398, 9.3], [10.085, 2.839, 7.545], [9.785, 8.347, 1.847], [4.855, 7.277, 7.699], [7.363, 3.054, 0.149], [1.401, 2.587, 0.098], [6.065, 7.519, 0.17], [6.356, 5.347, 6.177], [8.272, 5.89, 1.244], [9.163, 5.858, 6.746], [7.129, 2.49, 7.224], [4.816, 1.41, 8.043], [5.755, 6.513, 2.98], [2.178, 0.026, 1.815], [4.782, 4.046, 1.376]]}}, "notes_on_the_results": {"known_limit": "Over the 6 cells of amorphous Si₈₅B₁₅ oxynitride with 77% N, 2 of the 37 B atoms have only two neighbours. The learned potential's fast quench often leaves such atoms, so boron's coordination here, and the properties that depend on it, needn't be a real glass's."}, "run_times": ["melt and quench on the learned potential PET-MAD-S 1.6 (with VASP's single points, to correct its pressure), 6 runs (98 to 103 atoms): 2,862 to 6,279 s each on 4 vCPUs (AMD EPYC, Intel Xeon).", "r²SCAN+rVV10 relaxation in VASP, 6 runs (98 to 103 atoms): 159 to 331 s each on 16 vCPUs (AMD EPYC, Intel Xeon).", "r²SCAN response to a field in VASP, 4 runs (98 atoms): 472 to 1,014 s each on 16 vCPUs (AMD EPYC, Intel Xeon).", "r²SCAN+rVV10 force constants in VASP, 4 runs (98 atoms): 480 to 692 s each on 16 vCPUs (AMD EPYC, Intel Xeon).", "r²SCAN+rVV10 elastic constants in VASP, 6 runs (98 to 103 atoms): 456 to 1,179 s each on 16 vCPUs (AMD EPYC, Intel Xeon).", "HSE06 levels in VASP, 4 runs (98 atoms): 67 to 110 s each on 16 vCPUs (AMD EPYC, Intel Xeon).", "r²SCAN optical spectrum in VASP, 4 runs (98 atoms): 317 to 576 s each on 16 vCPUs (AMD EPYC, Intel Xeon)."]}